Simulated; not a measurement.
{"series": "Guests put into the same voids of amorphous Ti₄₂C₁₇N₄₁, in which only the guest changes", "guest": "Pd", "host": "amorphous Ti₄₂C₁₇N₄₁", "what": "One extra Pd atom, put in turn into each cell's roomiest void and the roomiest that lies 4.5 Å or more from that, and the lowest way that was found out of the place in which it comes to rest. That can be the site of a host atom, which it has pushed away. These are single hops, often uphill or with neighbours moving too, and not a path across the film.", "method": "Plane-wave PAW DFT in our DFT code, in neutral cells at the host's own lattice, with a Gaussian smearing of 0.1 eV and no vibrational terms. r²SCAN relaxed the atoms to about 0.025 eV/Å, and ran climbing-image elastic bands to 0.06, at the one k-point (¼, ¼, ¼) and without the program's default test that a top has only one unstable direction. Its energies are single points with a search for lower electronic states, on a shifted 2×2×2 mesh, with a smooth cutoff centred on 510 eV, and are extrapolated to no smearing. PBEsol and RPBE have the same structures, scaled to the host's volume in that functional, with no relaxation or search of their own, so a very low barrier can come out negative. They start from r²SCAN's state, or for a foreign guest from V to Ni afresh, with a moment on it.", "search": "The learned potential PET-MAD-S 1.6 let the guest fall, up to six times, to any lower state that it found within 2 Å or behind a barrier under 0.3 eV. It then pulled it in up to 16 directions until it rested in a well 2 Å or more away, and relaxed up to six of those paths. r²SCAN ran up to four of the lowest. From r²SCAN's start, another learned potential then made bands to up to 32 points around the guest, and r²SCAN ran up to three of the lowest. Where r²SCAN met a lower start, both searches proposed again from there, for up to six rounds in all. r²SCAN's lowest band from the last start that moves the guest 1.8 Å or more is given, with any that ends in a well preferred. In 2 of the voids a like guest's result pointed to a much lower path or site, so its path, or its whole structure with this guest in its place, was tried too, with more rounds from any lower start. ", "definitions": "The solution energy is the cell's with the guest, less the host's and that of an atom of the guest's element. Where the host relaxed to a lower state once the guest was taken out, that state is the reference (host_settled_by_eV). The barrier is the path's top over its start, and the top over the element is the sum of those two. Any settling of the glass along the path counts in its top and end. An element's reference is its crystal, relaxed in each functional: face-centred cubic Pd (μB an atom: 0.4 in r²SCAN, 0.2 in PBEsol, 0.4 in RPBE, though the real metal is no magnet). A rate is (kT/h) exp(−barrier/kT), with that prefactor assumed, for a guest that is already at the start. It ignores the hop back, and so is no rate of diffusion. Neighbours lie within 0.45 Å of the sum of the two covalent radii. Charges and volumes are Bader's, and are null where the program warned of unstable basins at or beside the guest, and for Be, whose charges proved erratic. Moments are Hirshfeld's, and in a host that is otherwise no magnet a small one on the cell alone may be an artefact. atoms_near lists those within 3.6 Å of the guest, by their x, y and z from it in Å. band is at the one k-point, and gives each image's distance of the guest from its start in Å, and its energy in eV. Of the other bands, an unfinished one was usually stopped as too high, so its top is no saddle, and one to no well ends under 0.05 eV below its top. band's_warnings are the program's own codes. estimated_change_at_a_relaxed_volume_eV comes from the pressures and the bulk modulus, and isn't included in any value.", "lab_check": "This missed its check. It rests on three loose measurements of Cu's activation energy, with a mark of 25% on average. The last probably includes the energy of solution, and our mean top over the element is 58% under it. We found no value that we could use for amorphous Ta–N, Ta–Si–N, Ti–Si–N, W–N or a carbide. In 32 scored cases in metallic glasses the same barrier was on average 53% off, and too low in all. So these single hops' barriers and rates shouldn't be taken for those of long-range diffusion. No solution energy was checked.", "known_errors": "Sites differ, so in nitrides and carbides a case's mean solution energy has a standard error of about 0.24 eV (34% of its typical size), and its mean barrier one of 0.23 eV (18%). In other hosts those are 0.16 eV (26%) and 0.18 eV (16%). A missed path leaves a barrier too high, and a missed site leaves a solution energy too high and usually its barrier too low. A settling of the glass that no run exposed counts as binding, and leaves a solution energy too low. The later rounds of the search lowered the first round's top by over 0.1 eV in 161 of 791 voids. In 5% of hops the motion across the top is chiefly the host's, so the barrier of the guest's own step may differ. In 15 cases, a search twice as hard from another seed moved 90 solution energies by a mean of 0.24 eV (31% of their mean size): 22 down and 14 up by over 0.1 eV, and at worst by 2.0. It moved 88 barriers by a mean of 0.29 eV (22% of their mean size): 22 down and 24 up by over 0.1 eV, and at worst by 2.5. It moved those 15 cases' mean barriers by a mean of 0.16 eV (12% of their mean size). Going from the one k-point to the mesh moved 1309 barriers of voids and vacancies by a mean of 0.05 eV (5% of their mean size), and a 3×3×3 mesh then moved 16 voids' barriers by a mean of 0.02 eV (1% of their mean size). VASP's r²SCAN, on the same structures, differed from 23 barriers by a mean of 0.005 eV (0.5% of their mean size). The test of a top's order left 13 voids' barriers unchanged, 12 of them in metallic glasses. Three more, in trial cells of nitrides, gave no comparison, as the repeat found a lower start. No larger cell was tried.", "the_host": {"cells": "3 periodic cells with no surface, chosen from four or five for a low energy and no strong Bragg peak, though so small a cell can be partly ordered or demixed. Learned potentials quenched them from the melt (NEP89, under 1 GPa, at about 100 K/ps; PET-MAD-S 1.6 at about 800 K/ps), with springs to keep hot anions from pairing. The learned PET-MAD-S 1.6 annealed each briefly and kept whichever of 380 or more local disturbances, swaps of unlike atoms among them, lowered it, and r²SCAN relaxed it to about zero stress. Such a glass can still settle further, and a deposited film can be more porous, less pure or crystalline.", "atoms_in_a_cell": {"C": 20, "N": 50, "Ti": 50}, "in_r²SCAN_without_spin": {"density_g_cm3": 4.28, "one_cell's_rough_bulk_modulus_GPa": 150, "states_at_the_Fermi_level_per_eV_and_atom": 0.25, "mean_Bader_charges_e": {"C": -0.75, "N": -1.59, "Ti": 1.89}}}, "over_the_voids": {"solution_energy_eV": {"count": 6, "mean": {"r²SCAN": 0.35, "PBEsol": 0.08, "RPBE": 0.55}, "r²SCAN's_range": [-0.06, 0.82], "r²SCAN's_standard_error": 0.13, "methods'_agreement_beyond_0.05_eV": {"on_each_member's_sign": {"agree": 3, "disagree": 3}, "on_each_pair's_order": {"agree": 13, "disagree": 0, "too_close_to_tell": 2}}}, "barrier_eV": {"count": 5, "mean": {"r²SCAN": 1.1, "PBEsol": 1.14, "RPBE": 1.07}, "r²SCAN's_range": [0.33, 1.65], "r²SCAN's_standard_error": 0.22, "methods'_agreement_beyond_0.05_eV": {"on_each_member's_sign": {"agree": 5, "disagree": 0}, "on_each_pair's_order": {"agree": 9, "disagree": 1}}}, "top_over_the_element_eV": {"count": 5, "mean": {"r²SCAN": 1.45, "PBEsol": 1.21, "RPBE": 1.61}, "r²SCAN's_range": [0.92, 2.47], "r²SCAN's_standard_error": 0.28, "methods'_agreement_beyond_0.05_eV": {"on_each_member's_sign": {"agree": 5, "disagree": 0}, "on_each_pair's_order": {"agree": 8, "disagree": 0, "too_close_to_tell": 2}}}}, "voids": [{"cell": 1, "doubts": ["Some of these results are doubtful; see the notes after them."], "solution_energy_eV": {"r²SCAN": 0.22, "PBEsol": -0.08, "RPBE": 0.54}, "barrier_eV": {"PBEsol": 1.25, "RPBE": 1.19}, "top_over_the_element_eV": {"PBEsol": 1.18, "RPBE": 1.72}, "end_over_start_eV": {"PBEsol": 0.51, "RPBE": 0.42}, "log10_of_the_hop's_rate_per_s": {"100 °C": {"r²SCAN": -5.0, "PBEsol": -4.1, "RPBE": -3.1, "spread": 1.9}, "400 °C": {"r²SCAN": 3.2, "PBEsol": 3.8, "RPBE": 4.3, "spread": 1.1}}, "host_settled_by_eV": {"r²SCAN": 1.37}, "in_r²SCAN": {"start's_distance_from_the_void_Å": 0.4, "at_the_start": {"neighbours": {"C": {"count": 2, "shortest_Å": 2.05, "mean_Å": 2.1}, "N": {"count": 2, "shortest_Å": 2.19, "mean_Å": 2.23}, "Ti": {"count": 6, "shortest_Å": 2.78, "mean_Å": 3.03}}, "charge_e": 0.21, "volume_Å³": 17.8, "moment_μB": 0.0, "atoms_near": "C -1.07 0.91 -1.49; C -0.54 1.89 0.85; N 1.95 -0.74 0.67; N -0.19 -2.11 -0.85; Ti 1.98 0.90 1.74; Ti -1.62 -2.22 0.45; C -0.30 0.84 -2.70; Ti -1.27 -1.08 -2.30; N 0.51 2.46 1.47; C -1.74 2.11 -1.18; Ti 1.74 -2.47 -0.44; C -1.56 2.65 0.07; N -2.83 -0.38 1.50; N 0.36 0.38 3.25; Ti -1.34 -0.67 2.95; Ti 3.33 -0.03 -0.82; N -2.91 -1.59 -1.04"}, "host_atoms_displaced_over_1_Å_at_the_start": {"C": 1, "N": 1, "Ti": 3}, "rise_in_the_cell's_pressure_on_insertion_GPa": -0.02, "estimated_change_at_a_relaxed_volume_eV": {"solution_energy": 0.0, "barrier": -0.01}, "at_the_top": {"neighbours": {"C": {"count": 5, "shortest_Å": 2.11, "mean_Å": 2.27}, "N": {"count": 2, "shortest_Å": 2.2, "mean_Å": 2.37}, "Ti": {"count": 5, "shortest_Å": 2.72, "mean_Å": 3.06}}, "charge_e": 0.2, "volume_Å³": 17.4, "moment_μB": 0.0, "atoms_near": "C -1.21 -0.94 1.46; C 0.93 0.62 -1.88; N -0.31 -0.40 2.14; C 0.97 1.85 0.74; C 0.18 2.39 -0.32; C 0.27 1.82 -1.60; N -1.04 -1.95 -1.27; Ti 0.31 -2.70 0.25; Ti 0.68 -1.44 -2.47; Ti -1.15 2.48 1.37; N 2.26 1.80 1.05; Ti -2.56 -1.91 0.17; N 1.68 -2.55 -1.09; Ti -3.18 1.02 -0.45; Ti 1.15 1.60 2.84; N -2.26 1.00 -2.44; C 1.64 0.41 -3.07"}, "moving_most_across_the_top": "the guest", "at_the_end": {"neighbours": {"C": {"count": 4, "shortest_Å": 2.06, "mean_Å": 2.25}, "N": {"count": 1, "shortest_Å": 2.42, "mean_Å": 2.42}, "Ti": {"count": 7, "shortest_Å": 2.5, "mean_Å": 2.92}}, "charge_e": -0.04, "volume_Å³": 16.1, "moment_μB": 0.0}, "jump_Å": 2.89, "neighbours_left_behind": 7, "other_atoms_that_moved_over_1_Å": ["N 1.4", "C 1.3"], "band": [[0.0, 0.0], [0.2, 0.22], [0.2, 0.15], [0.1, 0.46], [1.0, 1.05], [1.9, 1.33], [2.9, 0.6]], "other_bands'_tops_eV": ["1.44", "1.44", "0.78 (to no well)", "1.43 (unfinished)", "1.64 (unfinished)", "3.26 (unfinished)"], "moved_with_spin": false, "rise_in_the_cell's_pressure_from_start_to_top_GPa": 0.28}, "notes_on_the_results": {"doubts": ["The host settled by 1.4 eV around this guest, so its cell is no longer quite the one that other guests met."]}}, {"cell": 1, "solution_energy_eV": {"r²SCAN": 0.15, "PBEsol": -0.21, "RPBE": 0.3}, "barrier_eV": {"r²SCAN": 1.03, "PBEsol": 1.15, "RPBE": 0.99}, "top_over_the_element_eV": {"r²SCAN": 1.18, "PBEsol": 0.94, "RPBE": 1.3}, "end_over_start_eV": {"r²SCAN": 0.81, "PBEsol": 0.93, "RPBE": 0.79}, "log10_of_the_hop's_rate_per_s": {"100 °C": {"r²SCAN": -1.0, "PBEsol": -2.7, "RPBE": -0.5, "spread": 2.2}, "400 °C": {"r²SCAN": 5.4, "PBEsol": 4.5, "RPBE": 5.7, "spread": 1.2}}, "host_settled_by_eV": {"r²SCAN": 0.27}, "in_r²SCAN": {"start's_distance_from_the_void_Å": 0.7, "at_the_start": {"neighbours": {"C": {"count": 1, "shortest_Å": 2.41, "mean_Å": 2.41}, "N": {"count": 3, "shortest_Å": 2.01, "mean_Å": 2.14}, "Ti": {"count": 7, "shortest_Å": 2.63, "mean_Å": 2.87}}, "charge_e": 0.09, "volume_Å³": 16.6, "moment_μB": 0.0, "atoms_near": "N -0.11 -2.00 -0.18; N 0.41 1.94 0.43; N -1.86 -0.16 1.48; C -0.72 1.04 -2.05; Ti -1.16 1.70 1.65; Ti -1.13 -1.11 -2.11; Ti 1.59 1.84 -1.18; Ti 1.64 -1.87 -1.32; Ti -1.12 -1.95 1.75; N -2.86 -0.48 -0.99; Ti 1.91 1.72 1.70; C 2.49 -1.85 0.65; C 2.13 -1.43 1.92; N -0.22 2.20 -2.40; N 0.54 1.22 3.01; N 3.10 1.38 0.11; Ti -2.76 1.36 -1.42; N -2.63 2.33 0.28; C 0.64 -1.32 -3.27"}, "host_atoms_displaced_over_1_Å_at_the_start": {"N": 1}, "rise_in_the_cell's_pressure_on_insertion_GPa": 1.03, "estimated_change_at_a_relaxed_volume_eV": {"solution_energy": -0.03, "barrier": -0.01}, "at_the_top": {"neighbours": {"C": {"count": 2, "shortest_Å": 2.08, "mean_Å": 2.14}, "N": {"count": 1, "shortest_Å": 2.1, "mean_Å": 2.1}, "Ti": {"count": 6, "shortest_Å": 2.55, "mean_Å": 2.92}}, "charge_e": 0.0, "volume_Å³": 17.8, "moment_μB": 0.0, "atoms_near": "C 0.75 -1.91 0.33; N 1.18 1.71 -0.33; C 0.29 -1.53 1.55; Ti -0.27 -1.65 -1.93; Ti 0.02 2.18 1.38; N -1.93 -1.62 -0.71; N -1.45 2.25 0.01; Ti -0.40 2.15 -1.65; C 1.12 -1.03 2.56; C 1.31 -2.65 -0.62; Ti -0.88 -0.31 3.01; Ti 2.27 1.01 -1.98; N -1.34 1.47 2.54; Ti 2.92 1.35 0.82; C 2.11 -1.01 -2.41; N 1.79 1.77 2.43; C 1.79 -2.28 -1.97; Ti -2.94 -1.59 1.22"}, "moving_most_across_the_top": "the guest", "at_the_end": {"neighbours": {"C": {"count": 2, "shortest_Å": 2.01, "mean_Å": 2.09}, "N": {"count": 1, "shortest_Å": 1.98, "mean_Å": 1.98}, "Ti": {"count": 6, "shortest_Å": 2.59, "mean_Å": 2.87}}, "charge_e": -0.08, "volume_Å³": 18.6, "moment_μB": 0.0}, "jump_Å": 2.55, "neighbours_left_behind": 8, "other_atoms_that_moved_over_1_Å": [], "band": [[0.0, 0.0], [0.3, 0.17], [0.9, 0.48], [1.2, 0.5], [1.5, 0.72], [1.9, 1.09], [2.2, 0.97], [2.5, 0.86]], "other_bands'_tops_eV": ["1.09", "1.09", "1.41 (unfinished)", "1.44 (unfinished)"], "proposed_paths_that_gave_no_band": 2, "moved_with_spin": false, "rise_in_the_cell's_pressure_from_start_to_top_GPa": 0.1}}, {"cell": 2, "solution_energy_eV": {"r²SCAN": -0.06, "PBEsol": -0.18, "RPBE": 0.11}, "barrier_eV": {"r²SCAN": 1.18, "PBEsol": 1.34, "RPBE": 1.26}, "top_over_the_element_eV": {"r²SCAN": 1.13, "PBEsol": 1.16, "RPBE": 1.37}, "end_over_start_eV": {"r²SCAN": 0.86, "PBEsol": 0.83, "RPBE": 0.81}, "log10_of_the_hop's_rate_per_s": {"100 °C": {"r²SCAN": -3.1, "PBEsol": -5.2, "RPBE": -4.1, "spread": 2.1}, "400 °C": {"r²SCAN": 4.3, "PBEsol": 3.1, "RPBE": 3.7, "spread": 1.2}}, "in_r²SCAN": {"start's_distance_from_the_void_Å": 0.4, "at_the_start": {"neighbours": {"N": {"count": 2, "shortest_Å": 2.08, "mean_Å": 2.14}, "Ti": {"count": 9, "shortest_Å": 2.5, "mean_Å": 3.02}}, "charge_e": -0.15, "volume_Å³": 19.4, "moment_μB": 0.0, "cell's_moment_μB": 0.4, "atoms_near": "N -1.69 -0.74 0.96; N 1.45 -0.23 -1.63; Ti 1.12 -2.10 -0.75; C -2.82 -0.10 0.47; N -0.32 2.12 1.90; Ti -0.06 -0.21 -2.88; N 1.90 2.23 -0.30; Ti -0.59 -1.96 2.16; Ti -1.76 0.76 2.30; N -1.09 2.68 -0.79; Ti -2.53 1.30 -1.10; Ti 3.03 0.31 -0.37; Ti 1.34 1.18 2.53; N -1.77 0.44 -2.63; N 0.87 -2.89 1.15; Ti 2.18 -1.51 1.94; Ti 0.25 3.27 0.47; N 2.87 0.32 1.62; C 3.06 -1.76 -0.25; C -0.24 0.00 3.54; C 0.91 -0.80 3.36"}, "host_atoms_displaced_over_1_Å_at_the_start": {}, "rise_in_the_cell's_pressure_on_insertion_GPa": 1.25, "estimated_change_at_a_relaxed_volume_eV": {"solution_energy": -0.04, "barrier": 0.0}, "at_the_top": {"neighbours": {"C": {"count": 1, "shortest_Å": 2.57, "mean_Å": 2.57}, "N": {"count": 1, "shortest_Å": 2.06, "mean_Å": 2.06}, "Ti": {"count": 4, "shortest_Å": 2.3, "mean_Å": 2.68}}, "charge_e": -0.39, "volume_Å³": 22.0, "moment_μB": 0.0, "atoms_near": "N -1.07 0.25 1.74; Ti 1.96 -1.15 -0.37; Ti 0.83 0.72 -2.31; C -2.09 0.99 1.13; N -0.91 1.53 -2.04; N -2.21 -1.15 -1.26; Ti 0.14 -0.96 2.75; Ti -1.71 2.34 -0.50; N 1.66 -1.90 1.75; N 1.07 -2.80 -0.86; N -1.18 -2.33 1.76; N 2.69 0.33 -1.67; N -0.04 -0.98 -3.11; Ti -2.40 -2.54 -0.05; Ti -1.92 -0.11 -2.93; Ti 0.47 -3.34 1.00"}, "moving_most_across_the_top": "the guest", "at_the_end": {"neighbours": {"C": {"count": 1, "shortest_Å": 2.45, "mean_Å": 2.45}, "N": {"count": 2, "shortest_Å": 2.07, "mean_Å": 2.14}, "Ti": {"count": 9, "shortest_Å": 2.47, "mean_Å": 3.0}}, "charge_e": -0.12, "volume_Å³": 18.3, "moment_μB": 0.0}, "jump_Å": 2.17, "neighbours_left_behind": 6, "other_atoms_that_moved_over_1_Å": [], "band": [[0.0, 0.0], [0.1, 0.19], [0.1, 0.49], [0.7, 0.97], [1.4, 1.18], [2.0, 0.98], [2.2, 0.86]], "other_bands'_tops_eV": ["1.18", "1.18", "3.19 (unfinished)"], "moved_with_spin": false, "rise_in_the_cell's_pressure_from_start_to_top_GPa": 0.06}}, {"cell": 2, "solution_energy_eV": {"r²SCAN": 0.59, "PBEsol": 0.32, "RPBE": 0.86}, "barrier_eV": {"r²SCAN": 0.33, "PBEsol": 0.35, "RPBE": 0.33}, "top_over_the_element_eV": {"r²SCAN": 0.92, "PBEsol": 0.68, "RPBE": 1.19}, "end_over_start_eV": {"r²SCAN": 0.17, "PBEsol": 0.11, "RPBE": 0.09}, "log10_of_the_hop's_rate_per_s": {"100 °C": {"r²SCAN": 8.4, "PBEsol": 8.1, "RPBE": 8.4, "spread": 0.3}, "400 °C": {"r²SCAN": 10.7, "PBEsol": 10.5, "RPBE": 10.7, "spread": 0.2}}, "in_r²SCAN": {"start's_distance_from_the_void_Å": 3.6, "at_the_start": {"neighbours": {"C": {"count": 1, "shortest_Å": 2.45, "mean_Å": 2.45}, "N": {"count": 3, "shortest_Å": 2.1, "mean_Å": 2.17}, "Ti": {"count": 5, "shortest_Å": 2.65, "mean_Å": 2.87}}, "charge_e": 0.19, "volume_Å³": 17.1, "moment_μB": 0.0, "atoms_near": "N 1.77 -1.12 0.12; N -1.62 0.63 1.28; N 1.04 1.73 -1.03; C -1.62 0.16 -1.82; Ti 1.99 -0.08 -1.75; Ti -1.75 -1.25 1.74; Ti 0.94 -2.17 1.50; C -1.43 1.89 1.56; C -1.80 -1.27 -1.90; C -2.23 1.38 -1.45; Ti -0.37 1.80 -2.42; N 1.36 1.38 2.34; Ti 1.66 2.53 0.73; N -0.20 -1.31 2.90; N -0.80 -1.87 -2.65; N -1.03 -3.10 0.86; Ti -3.23 1.44 0.39; N 0.61 0.43 -3.52"}, "host_atoms_displaced_over_1_Å_at_the_start": {}, "rise_in_the_cell's_pressure_on_insertion_GPa": 0.51, "estimated_change_at_a_relaxed_volume_eV": {"solution_energy": -0.01, "barrier": 0.0}, "at_the_top": {"neighbours": {"C": {"count": 2, "shortest_Å": 2.19, "mean_Å": 2.23}, "N": {"count": 1, "shortest_Å": 2.1, "mean_Å": 2.1}, "Ti": {"count": 4, "shortest_Å": 2.64, "mean_Å": 2.85}}, "charge_e": 0.17, "volume_Å³": 17.7, "moment_μB": 0.0, "atoms_near": "N 1.98 -0.29 0.64; C -1.55 -0.50 -1.46; C -1.42 0.97 -1.48; N -1.34 1.40 1.68; N -0.60 -1.08 -2.29; Ti 2.22 0.75 -1.22; Ti -1.56 -0.43 2.21; Ti 1.19 -1.39 2.04; N -0.81 -2.28 1.30; N 1.31 2.52 -0.60; N -2.65 -1.25 -1.01; C -1.99 2.19 -1.04; Ti -0.13 2.61 -1.97; N 0.03 -0.44 3.31; N 0.83 1.25 -3.08; C -1.10 2.65 1.90; N 2.60 -0.97 -2.22"}, "moving_most_across_the_top": "the guest", "at_the_end": {"neighbours": {"N": {"count": 2, "shortest_Å": 2.17, "mean_Å": 2.26}, "Ti": {"count": 8, "shortest_Å": 2.68, "mean_Å": 3.0}}, "charge_e": -0.07, "volume_Å³": 18.4, "moment_μB": 0.0}, "jump_Å": 3.45, "neighbours_left_behind": 7, "other_atoms_that_moved_over_1_Å": [], "band": [[0.0, 0.0], [0.5, 0.15], [0.9, 0.32], [1.6, 0.13], [2.1, 0.15], [2.6, 0.26], [3.0, 0.22], [3.5, 0.18]], "band's_warnings": ["neb_end_point"], "other_bands'_tops_eV": ["0.32", "1.25 (unfinished)", "2.29 (unfinished)"], "moved_with_spin": false, "rise_in_the_cell's_pressure_from_start_to_top_GPa": -0.1}}, {"cell": 3, "no_barrier": "The guest was still finding lower places when its search ended. That sets no bound on its barrier.", "doubts": ["Some of these results are doubtful; see the notes after them."], "solution_energy_eV": {"r²SCAN": 0.36, "PBEsol": 0.15, "RPBE": 0.57}, "host_settled_by_eV": {"r²SCAN": 1.15}, "in_r²SCAN": {"start's_distance_from_the_void_Å": 0.8, "at_the_start": {"neighbours": {"C": {"count": 1, "shortest_Å": 2.12, "mean_Å": 2.12}, "N": {"count": 1, "shortest_Å": 2.25, "mean_Å": 2.25}, "Ti": {"count": 8, "shortest_Å": 2.58, "mean_Å": 2.98}}, "charge_e": -0.2, "volume_Å³": 19.6, "moment_μB": 0.0, "atoms_near": "C 1.71 0.09 -1.24; N -1.46 -1.53 0.75; Ti 0.43 -1.44 2.10; N 1.14 0.76 -2.24; N 2.09 -0.41 1.83; Ti -2.61 -0.78 -0.95; Ti -0.54 -2.82 -0.50; Ti 0.67 -1.18 -2.62; Ti 2.38 -1.84 -0.23; N -1.14 2.84 -0.17; N -1.20 -1.85 -2.13; Ti 2.87 0.97 0.48; Ti -1.95 1.94 1.43; N -3.06 0.90 -0.03; N 1.00 -3.02 0.77; N -0.29 2.05 2.58; Ti 0.50 3.10 1.04; N -0.11 -0.26 3.47; N 1.32 -2.86 -1.66"}, "host_atoms_displaced_over_1_Å_at_the_start": {"C": 1, "N": 4, "Ti": 4}, "rise_in_the_cell's_pressure_on_insertion_GPa": 0.31, "estimated_change_at_a_relaxed_volume_eV": {"solution_energy": 0.0}}, "notes_on_the_results": {"doubts": ["The host settled by 1.1 eV around this guest, so its cell is no longer quite the one that other guests met."]}}, {"cell": 3, "doubts": ["Some of these results are doubtful; see the notes after them."], "solution_energy_eV": {"r²SCAN": 0.82, "PBEsol": 0.47, "RPBE": 0.91}, "barrier_eV": {"r²SCAN": 1.65, "PBEsol": 1.61, "RPBE": 1.57}, "top_over_the_element_eV": {"r²SCAN": 2.47, "PBEsol": 2.08, "RPBE": 2.48}, "end_over_start_eV": {"r²SCAN": 1.62, "PBEsol": 1.55, "RPBE": 1.52}, "log10_of_the_hop's_rate_per_s": {"100 °C": {"r²SCAN": -9.4, "PBEsol": -8.8, "RPBE": -8.3, "spread": 1.1}, "400 °C": {"r²SCAN": 0.8, "PBEsol": 1.1, "RPBE": 1.4, "spread": 0.6}}, "in_r²SCAN": {"start's_distance_from_the_void_Å": 0.3, "at_the_start": {"neighbours": {"N": {"count": 3, "shortest_Å": 2.02, "mean_Å": 2.2}, "Ti": {"count": 8, "shortest_Å": 2.65, "mean_Å": 2.86}}, "charge_e": -0.13, "volume_Å³": 17.0, "moment_μB": 0.0}, "host_atoms_displaced_over_1_Å_at_the_start": {}, "rise_in_the_cell's_pressure_on_insertion_GPa": 0.92, "estimated_change_at_a_relaxed_volume_eV": {"solution_energy": -0.02, "barrier": -0.02}, "at_the_top": {"neighbours": {"N": {"count": 3, "shortest_Å": 2.03, "mean_Å": 2.17}, "Ti": {"count": 6, "shortest_Å": 2.55, "mean_Å": 2.8}}, "charge_e": 0.04, "volume_Å³": 17.2, "moment_μB": 0.0, "cell's_moment_μB": 0.1}, "moving_most_across_the_top": "the guest", "at_the_end": {"neighbours": {"N": {"count": 3, "shortest_Å": 1.99, "mean_Å": 2.11}, "Ti": {"count": 7, "shortest_Å": 2.61, "mean_Å": 2.85}}, "charge_e": 0.04, "volume_Å³": 17.1, "moment_μB": 0.0, "cell's_moment_μB": 0.1}, "jump_Å": 2.15, "neighbours_left_behind": 7, "other_atoms_that_moved_over_1_Å": [], "band": [[0.0, 0.0], [0.1, 0.06], [0.4, 0.37], [0.9, 0.76], [1.3, 1.21], [1.8, 1.58], [2.1, 1.52]], "other_bands'_tops_eV": ["1.63", "2.06 (unfinished)", "2.27 (unfinished)"], "proposed_paths_that_gave_no_band": 1, "moved_with_spin": false, "rise_in_the_cell's_pressure_from_start_to_top_GPa": 0.32}, "notes_on_the_results": {"doubts": ["The end lies under 0.05 eV below the top, on the band or in the single points, so the guest may fall straight back."]}}], "run_times": ["a search for paths on the learned potential PET-MAD-S 1.6 (121 atoms): 1,922 s on 16 vCPUs (Intel Xeon).", "r²SCAN relaxations and elastic bands in our DFT code, for a guest in a void, 6 runs (121 atoms): 564 to 1,473 s each on 16 vCPUs (AMD EPYC 9755, Intel Xeon, Intel Xeon 6975P-C, Intel Xeon Platinum 8375C).", "searches for saddles and their ends with a learned potential, and not DFT, 11 runs (121 atoms): 33 to 134 s each on one shared H100.", "r²SCAN relaxations and elastic bands in our DFT code, for a guest in a void, 17 runs (121 atoms): 16 to 152 s each on one H100.", "a search for paths on the learned potential PET-MAD-S 1.6, 4 runs (121 atoms): 1,565 to 2,668 s each on 4 vCPUs (AMD EPYC).", "searches for lower electronic states, and single points in r²SCAN, PBEsol and RPBE, in our DFT code, 9 runs (120 to 121 atoms): 29 to 103 s each on one H100.", "r²SCAN relaxation of an element's crystal in our DFT code (1 atoms): 9 s on 8 vCPUs (AMD EPYC).", "PBEsol relaxation of an element's crystal in our DFT code (1 atoms): 9 s on 8 vCPUs (AMD EPYC).", "RPBE relaxation of an element's crystal in our DFT code (1 atoms): 8 s on 8 vCPUs (AMD EPYC).", "searches for lower electronic states, and single points in r²SCAN, PBEsol and RPBE, in our DFT code, 3 runs (120 atoms): 31 to 37 s each on one H200."]}